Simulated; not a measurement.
{"series": "Core levels after a step on several surfaces: BH₃ monomer dissociates at its bond to H", "what_changes": "the surface", "about": "These values are gathered from the members' own records, and the series may have further members that aren't given here. A pair of members is compared in the methods that have both. The methods disagree on it if two put it in opposite orders, each by more than any stated margin, and it's otherwise too close to tell if one is within that margin. Signs are counted likewise. A percentage is null where the mean size is within the margin. Agreement between methods doesn't show that they're right.", "quantities": [{"quantity": "B 1s binding energy from the Fermi level, in eV", "methods_and_checks": ["Plane-wave PAW DFT in VASP 6.6.1, as the difference of total energies with and without a core hole, corrected on a surface for the hole's periodic images. Each functional takes the same structure, which r²SCAN+rVV10 in our DFT code relaxed, mostly from a learned potential's proposal. Each element's binding energies are tied to one measured line, so the functionals' agreement on their size shows little, and it's their changes between members that test them. The runs have a frozen core, and on our test molecules r²SCAN's 2p shifts of Al, Si, P and S were on average 6 to 7% larger than all-electron PySCF's, by up to 0.6 eV, and some metals' were off by as large a share or more. A small shift whose initial- and final-state parts nearly cancel can be off by a larger one. A member with unlike atoms of an element gives the sort that its note names. Unless the quantity names an element, that atom can be of another element from one member to the next, as the one that binds comes first. Outside metals each face has its own zero, its vacuum level, so a change of binding energy between faces includes that of their potentials, and spectra wouldn't show it as it stands. Members can differ in their site and coverage, and their own records have the known errors."], "members": [{"member": "bare Al(111)", "note": "1s of B in BH2, bonded to 2 H, and to 3 Al of the surface; its sort is unchecked against measurements", "r²SCAN": 187.35, "RPBE": 187.81, "PBEsol": 187.81}, {"member": "bare Co(0001)", "note": "1s of B in BH2, bonded to 2 H, and to 3 Co of the surface; its sort is unchecked against measurements", "r²SCAN": 188.03, "RPBE": 188.47, "PBEsol": 188.42}, {"member": "bare Cu(111)", "note": "1s of B in BH2, bonded to 2 H, and to 3 Cu of the surface; its sort is unchecked against measurements", "r²SCAN": 187.91, "RPBE": 188.33, "PBEsol": 188.31}, {"member": "bare Mo(110)", "note": "1s of B in BH2, bonded to 2 H, and to 4 Mo of the surface; its sort is unchecked against measurements", "r²SCAN": 188.09, "RPBE": 188.52, "PBEsol": 188.49}, {"member": "bare Ru(0001)", "note": "1s of B in BH2, bonded to 2 H, and to 3 Ru of the surface; its sort is unchecked against measurements", "r²SCAN": 188.42, "RPBE": 188.8, "PBEsol": 188.75}, {"member": "bare Ta(110)", "note": "1s of B in BH2, bonded to 2 H, and to 4 Ta of the surface; its sort is unchecked against measurements", "r²SCAN": 187.62, "RPBE": 188.08, "PBEsol": 188.04}, {"member": "bare TiN(100)", "note": "1s of B in BH2, bonded to 2 H, and to N and Ti of the surface; its sort is unchecked against measurements", "r²SCAN": 188.9, "RPBE": 189.23, "PBEsol": 189.17}, {"member": "bare W(110)", "note": "1s of B in BH2, bonded to 2 H, and to 4 W of the surface; its sort is unchecked against measurements", "r²SCAN": 188.21, "RPBE": 188.63, "PBEsol": 188.58}], "agreement": {"margin": 0.1, "all methods": {"on_each_member's_sign": {"agree": 8, "disagree": 0}, "on_each_pair's_order": {"agree": 26, "disagree": 0, "too_close_to_tell": 2}}, "RPBE against r²SCAN": {"on_each_member's_sign": {"agree": 8, "disagree": 0}, "on_each_pair's_order": {"agree": 27, "disagree": 0, "too_close_to_tell": 1}, "mean_difference": 0.418, "mean_absolute_difference_as_percent_of_the_mean_size": 0.2, "mean_absolute_difference_in_changes_between_members_as_percent_of_their_mean_size": 8.7}, "PBEsol against r²SCAN": {"on_each_member's_sign": {"agree": 8, "disagree": 0}, "on_each_pair's_order": {"agree": 26, "disagree": 0, "too_close_to_tell": 2}, "mean_difference": 0.38, "mean_absolute_difference_as_percent_of_the_mean_size": 0.2, "mean_absolute_difference_in_changes_between_members_as_percent_of_their_mean_size": 11.9}}}, {"quantity": "shift from the substrate's own line, of a surface atom that the species has changed, in eV", "methods_and_checks": ["Plane-wave PAW DFT in VASP 6.6.1, as the difference of total energies with and without a core hole, corrected on a surface for the hole's periodic images. Each functional takes the same structure, which r²SCAN+rVV10 in our DFT code relaxed, mostly from a learned potential's proposal. Each element's binding energies are tied to one measured line, so the functionals' agreement on their size shows little, and it's their changes between members that test them. The runs have a frozen core, and on our test molecules r²SCAN's 2p shifts of Al, Si, P and S were on average 6 to 7% larger than all-electron PySCF's, by up to 0.6 eV, and some metals' were off by as large a share or more. A small shift whose initial- and final-state parts nearly cancel can be off by a larger one. A member with unlike atoms of an element gives the sort that its note names. Unless the quantity names an element, that atom can be of another element from one member to the next, as the one that binds comes first. Outside metals each face has its own zero, its vacuum level, so a change of binding energy between faces includes that of their potentials, and spectra wouldn't show it as it stands. Members can differ in their site and coverage, and their own records have the known errors."], "members": [{"member": "bare Al(111)", "note": "2p3/2 of surface Al bonded to 9 Al, and to B of the species; the mean of 1 at -0.20 and 2 at 0.21 in r²SCAN; its sort is unchecked against measurements", "r²SCAN": 0.07, "RPBE": 0.1, "PBEsol": 0.11}, {"member": "bare Co(0001)", "note": "2p3/2 of surface Co bonded to H and 9 Co, and to B of the species; its own record has a doubt; its sort is unchecked against measurements", "r²SCAN": -0.05, "RPBE": -0.09, "PBEsol": -0.12}, {"member": "bare Cu(111)", "note": "2p3/2 of surface Cu bonded to H and 9 Cu, and to B of the species; its sort is unchecked against measurements", "r²SCAN": 0.21, "RPBE": 0.21, "PBEsol": 0.23}, {"member": "bare Mo(110)", "note": "3d5/2 of surface Mo bonded to H and 10 Mo, and to B of the species; its sort is unchecked against measurements", "r²SCAN": -0.06, "RPBE": -0.07, "PBEsol": -0.08}, {"member": "bare Ru(0001)", "note": "3d5/2 of surface Ru bonded to H and 9 Ru, and to B of the species; its sort is unchecked against measurements", "r²SCAN": -0.19, "RPBE": -0.19, "PBEsol": -0.19}, {"member": "bare Ta(110)", "note": "4f7/2 of surface Ta bonded to H and 10 Ta, and to B of the species; its sort is unchecked against measurements", "r²SCAN": 0.36, "RPBE": 0.34, "PBEsol": 0.33}, {"member": "bare TiN(100)", "note": "2p3/2 of surface Ti bonded to 5 N and H, and to B of the species; its sort is unchecked against measurements", "r²SCAN": 0.14, "RPBE": 0.11, "PBEsol": 0.1}, {"member": "bare W(110)", "note": "4f7/2 of surface W bonded to H and 10 W, and to B of the species; its sort is unchecked against measurements", "r²SCAN": -0.09, "RPBE": -0.1, "PBEsol": -0.1}], "agreement": {"margin": 0.1, "all methods": {"on_each_member's_sign": {"agree": 3, "disagree": 0, "too_close_to_tell": 5}, "on_each_pair's_order": {"agree": 20, "disagree": 0, "too_close_to_tell": 8}}, "RPBE against r²SCAN": {"on_each_member's_sign": {"agree": 4, "disagree": 0, "too_close_to_tell": 4}, "on_each_pair's_order": {"agree": 21, "disagree": 0, "too_close_to_tell": 7}, "mean_difference": -0.01, "mean_absolute_difference_as_percent_of_the_mean_size": 12.0, "mean_absolute_difference_in_changes_between_members_as_percent_of_their_mean_size": 11.5}, "PBEsol against r²SCAN": {"on_each_member's_sign": {"agree": 3, "disagree": 0, "too_close_to_tell": 5}, "on_each_pair's_order": {"agree": 20, "disagree": 0, "too_close_to_tell": 8}, "mean_difference": -0.0137, "mean_absolute_difference_as_percent_of_the_mean_size": 19.7, "mean_absolute_difference_in_changes_between_members_as_percent_of_their_mean_size": 19.3}}}]}